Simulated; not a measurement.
{"formula": "Ba2Tb2Cu2Ti2O11", "space_group": "P4/mmm", "property": "altermagnetism and spin splitting", "method": {"name": "r²SCAN+U (U = 3 eV on Cu and 1.4 eV on Ti)", "program": "our DFT code", "known_error": "Its classing of a given order agreed with a second analysis for all 137 antiferromagnets in our tests, so it is as sure as the calculated order and structure."}, "notes": ["The class leaves out the moments of the 4f electrons that are held in the core, and so holds only while those have no order of their own.", "The remaining notes are on the crystal's structure and ground state.", "Tb is calculated as trivalent, with its 4f electrons held in the core, so their moment and levels are left out. Its PAW file is pslibrary's, regenerated with an added f projector that was set by agreement with VASP.", "Tb's filled 4f level can really lie above the anions' bands, and narrow the gap greatly.", "In our tests on ten oxides and oxychlorides of divalent Cu, the gap in r²SCAN with a U missed measured ones by 0.4 eV on average, and was from 1.0 too narrow to 0.4 too wide.", "r²SCAN+U can choose the wrong magnetic order, or give one to a crystal that really has none."], "structure": {"cell": {"a": 3.88, "c": 15.687}, "sites": [["Ba", "2g", 0, 0, 0.2689], ["Tb", "1a", 0, 0, 0], ["Tb", "1b", 0, 0, 0.5], ["Cu", "2h", 0.5, 0.5, 0.3965], ["Ti", "2h", 0.5, 0.5, 0.1249], ["O", "1c", 0.5, 0.5, 0], ["O", "2h", 0.5, 0.5, 0.2435], ["O", "4i", 0, 0.5, 0.1101], ["O", "4i", 0, 0.5, 0.4085]], "relaxed_in": "r²SCAN+U (U = 3 eV on Cu and 1.4 eV on Ti)", "starting_structure": "a calculated one from the Materials Project"}, "values": {"is_altermagnet_without_4f_moments": false, "largest_spin_moment_within_a_sphere_without_4f_moments_μB": 0.59}, "ground_state": {"method": "r²SCAN+U", "program": "our DFT code", "energy_above_hull_meV_per_atom": 37, "magnetic_order_without_4f_moments": "antiferromagnetic"}, "notes_on_the_results": {"notes": ["In the calculated order, spins are opposed in all of the Cu–Cu pairs at 3.25 Å and in all at 3.88 Å. The real crystal's pattern can be another.", "It isn't an altermagnet, since a translation takes one spin's atoms to the other's, which makes the two spins' bands the same at every k-point. None of the orders that were searched is one."]}}